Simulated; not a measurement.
{"formula": "CsNaMg2Sb2", "space_group": "P4mm", "property": "Bader charges", "method": {"name": "r²SCAN+rVV10, with Bader's analysis of the density", "program": "our DFT code", "known_error": "In our tests on over 100 crystals, our DFT code's and VASP's mean charges of an element differed by 0.01 e in the median, and by about 0.3 e at most, in perchlorates, where our DFT code's match a calculation with all the electrons."}, "notes": ["Sites are numbered by element in the order of the structure's list, and are given only where an element's atoms differ by 0.05 e or more.", "A Bader charge is not an oxidation state: in a salt it's usually smaller, and in an alloy it also counts how the atoms share the space.", "Our own script averages the atoms' charges, and gives any maximum of the density on a bond between two like atoms of a non-metal or metalloid to those atoms.", "The values leave out spin–orbit coupling.", "The remaining notes are on the crystal's structure and ground state.", "The gap in r²SCAN+rVV10 is typically 20 to 30% too narrow, by our tests.", "With spin–orbit coupling a gap in r²SCAN+rVV10 is usually too narrow, so it needn't be nearer the real one than the gap without."], "structure": {"cell": {"a": 4.727, "c": 9.102}, "sites": [["Cs", "1a", 0, 0, 0], ["Na", "1b", 0.5, 0.5, 0.3539], ["Mg", "2c", 0.5, 0, 0.6214], ["Sb", "1a", 0, 0, 0.4273], ["Sb", "1b", 0.5, 0.5, 0.7978]], "relaxed_in": "r²SCAN+rVV10", "starting_structure": "a calculated one from the Open Quantum Materials Database"}, "values": {"mean_charges_e": {"Cs": 0.7, "Na": 0.83, "Mg": 1.54, "Sb": -2.3}, "charges_of_unlike_sites_e": {"Sb1": -2.35, "Sb2": -2.25}, "mean_basin_volumes_Å3": {"Cs": 44.0, "Na": 12.9, "Mg": 7.7, "Sb": 64.2}}, "ground_state": {"method": "r²SCAN+rVV10", "program": "our DFT code", "energy_above_hull_meV_per_atom": 36, "magnetic_order": "none"}, "run_times": {"this_property": ["Our DFT code, r²SCAN+rVV10 single point with Bader charges (6 atoms, 192 k-points): 24 s on 4 vCPUs (Intel Xeon)."]}}